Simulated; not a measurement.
{"formula": "Sc4AsTeSe2", "space_group": "P2/m", "property": "plasma frequency and Fermi velocity", "method": {"name": "r²SCAN", "program": "The DFT code and BoltzTraP2 26.3.1", "known_error": "In our tests on 28 metals, its plasma frequencies missed the measured ones by 13% in the median and were mostly too high, most of all in the magnets Fe and FeSn, at 1.7 and 2.6 times the measured."}, "notes": ["BoltzTraP2 interpolated the bands from 2403 irreducible k-points. The sums over the Fermi surface are at 300 K, without spin–orbit coupling. The plasma frequency is Drude's, unscreened. All electrons are taken to have one mean free path λ, which isn't calculated. Correlations that make electrons heavier are left out."], "values": {"plasma_frequency_eV": 3.57, "rms_fermi_velocity_1e5_m_per_s": 4.65, "resistivity_times_mean_free_path_1e-16_ohm_m2": 19.2, "lowest_plasma_frequency_eV": 2.79, "highest_plasma_frequency_eV": 3.91, "resistivity_times_mean_free_path_along_best_axis_1e-16_ohm_m2": 16.2, "resistivity_times_mean_free_path_along_worst_axis_1e-16_ohm_m2": 29.9}, "structure": {"cell": {"a": 6.794, "b": 3.931, "c": 6.895, "beta": 109.39}, "sites": [["Sc", "2m", 0.2639, 0, 0.7809], ["Sc", "2n", 0.2467, 0.5, 0.227], ["As", "1a", 0, 0, 0], ["Te", "1f", 0, 0.5, 0.5], ["Se", "1e", 0.5, 0.5, 0], ["Se", "1g", 0.5, 0, 0.5]], "relaxed_in": "r²SCAN", "starting_structure": "a calculated one from the Alexandria database"}, "ground_state": {"method": "r²SCAN", "program": "dft", "energy_above_hull_meV_per_atom": 53, "magnetic_order": "none"}, "notes_on_the_results": {"notes": ["The plasma frequency is 3.91 eV at 2° from a, 3.89 along b and 2.79 at 2° from the normal to the ab plane, with a root mean square of 3.57. On their own k-mesh, these sums have 0.49 states per eV and atom at the Fermi level.", "The resistivity times λ is 16.2 × 10⁻¹⁶ Ω m² along b, 16.4 at 3° from a and 29.9 at 3° from the normal to the ab plane, with a harmonic mean of 19.2."]}, "run_times": {"this_property": ["r²SCAN single point with band energies, 8 runs (8 atoms, 250 k-points): from 10 s (bands at 126 k-points) to 27 s (bands at 1,202 k-points) on 16 vCPUs (AMD EPYC), summing to 2.2 min.", "BoltzTraP2, band interpolation and Boltzmann transport, 4 runs (8 atoms, 6 bands): from 4 s (126 irreducible k-points) to 28 s (2,403 irreducible k-points) on 4 vCPUs (AMD EPYC), summing to 42 s.", "Together these used 37 vCPU-minutes."]}}